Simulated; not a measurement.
{"material": "amorphous Ga₀.₈La₀.₂O₁.₅ on GaN", "family": "amorphous insulators on GaN and silicon carbide", "design": {"channel": "GaN", "host": "Ga", "guest": "La", "share": 0.2, "nitrogen": 0}, "what": "one periodic stack of amorphous Ga₀.₈La₀.₂O₁.₅ and GaN(0001), with two interfaces", "formula": "Ga160La10H18N120O84", "method": "Quenched from the melt with the learned potential PET-MAD, and partly relaxed in r²SCAN with the channel's inner planes held. The barriers use this stack's line-up, HSE06 edges for the channel, and dielectric-dependent PBE0 edges for the vibrating glass. The channel is two mirrored halves, whose backs are capped with hydrogen and face each other across a gap.", "check_against_measurements": {"summary": "Barriers for holes were compared with 18 photoemission values from three groups, mostly of simple oxides on GaN. A change of insulator within one group's values was 0.63 eV off, against 1.03 eV for predicting no change, but among the metal oxides alone it was hardly better than predicting no change. Barriers for electrons failed the same check (1.6 eV off, no better than no change), and oxynitrides, the interface's own dipole and the other properties are unchecked.", "properties": {"barrier for holes": {"bar": "missed, with an error in a change of 0.63 eV, where 0.5 was allowed and predicting no change gives 1.03", "least_change_taken_as_resolved": "0.65 eV"}}, "failed": {"barrier for electrons": "an error in a change of 1.63 eV, against a bar of 0.50 and 1.60 for predicting no change"}}, "known_limit": "Against 12 measured cases on GaN and SiC, ten of this method's conduction edges were within about 0.8 eV, as often high as low. MgO's was about 3 eV too low, and that of an oxide of Al and Ti 1.5 eV too high. So a change in the barrier for electrons between insulators was no better than predicting none.", "caveats": ["By our own rule, a cell is partly crystallised if its cations' strongest Bragg peak is over half a perfect crystal's. Glassy ones have 0.15 to 0.4 of it, and some lie between.", "The hybrid's gaps of these glasses can miss those of real films by about 2 eV either way. Silica's is 9.9 eV against a measured 8.9 (Afanas'ev and Stesmans, 2000), and MgO's barriers on GaN are 2.3 eV for holes and 0.1 for electrons, against a measured 1.2 and 2.8 (Supardan and colleagues, 2019)."], "against_photoemission": "This very pair wasn't compared. In the check's Ga₂O₃ on GaN, the insulator's conduction edge over the channel's valence edge is 0.38 eV below one group's measured value, and the barrier for holes is within 0.1 eV of one group's measured value. This design may miss by another amount.", "quench_ps": 13.8, "partly_crystallised": false, "strongest_bragg_peak_of_the_cations": 0.232, "barriers_ev": {"electrons": 0.853, "holes": 1.048}, "r2scan_gap_at_one_k_point_ev": 2.331, "largest_force_left_ev_angstrom": 0.126, "structure_from_learned_potential": {"lattice_angstrom": [[9.567, 5.524, 0.0], [-9.567, 5.524, 0.0], [0.0, 0.0, 47.477]], "sites_fractional": [["Ga", 0.0046, 0.4992, 0.592], ["Ga", 0.1678, 0.8309, 0.5894], ["Ga", 0.9957, 0.9919, 0.5899], ["Ga", 0.171, 0.3308, 0.5906], ["Ga", 0.336, 0.6667, 0.5917], ["Ga", 0.3297, 0.1593, 0.5914], ["Ga", 0.5068, 0.4929, 0.5932], ["Ga", 0.6658, 0.8289, 0.5902], ["Ga", 0.498, 0.9951, 0.5895], ["Ga", 0.6709, 0.3276, 0.5894], ["Ga", 0.834, 0.6596, 0.5903], ["Ga", 0.8425, 0.1662, 0.5902], ["N", 0.1704, 0.6651, 0.5772], ["N", 0.3331, 0.9984, 0.5766], ["N", 0.1638, 0.1609, 0.5773], ["N", 0.3414, 0.4997, 0.5793], ["N", 0.5007, 0.8294, 0.577], ["N", 0.4996, 0.326, 0.5781], ["N", 0.6666, 0.6598, 0.578], ["N", 0.832, 0.9948, 0.5768], ["N", 0.6703, 0.1599, 0.5773], ["N", 0.8376, 0.4965, 0.577], ["N", 0.9989, 0.8267, 0.5767], ["N", 0.007, 0.3355, 0.5774], ["Ga", 0.1671, 0.6661, 0.5364], ["Ga", 0.3331, 0.0002, 0.5359], ["Ga", 0.1662, 0.1659, 0.5363], ["Ga", 0.3351, 0.5006, 0.5371], ["Ga", 0.4998, 0.8325, 0.5361], ["Ga", 0.4994, 0.3325, 0.5366], ["Ga", 0.6662, 0.6652, 0.5366], ["Ga", 0.8331, 0.9993, 0.536], ["Ga", 0.6672, 0.1655, 0.5362], ["Ga", 0.8345, 0.4999, 0.5362], ["Ga", 0.9997, 0.8323, 0.536], ["Ga", 0.001, 0.3342, 0.5363], ["N", 0.0, 0.5, 0.5228], ["N", 0.1667, 0.8333, 0.5228], ["N", 0.0, 0.0, 0.5228], ["N", 0.1667, 0.3333, 0.5228], ["N", 0.3333, 0.6667, 0.5228], ["N", 0.3333, 0.1667, 0.5228], ["N", 0.5, 0.5, 0.5228], ["N", 0.6667, 0.8333, 0.5228], ["N", 0.5, 0.0, 0.5228], ["N", 0.6667, 0.3333, 0.5228], ["N", 0.8333, 0.6667, 0.5228], ["N", 0.8333, 0.1667, 0.5228], ["Ga", 0.0, 0.5, 0.4816], ["Ga", 0.1667, 0.8333, 0.4816], ["Ga", 0.0, 0.0, 0.4816], ["Ga", 0.1667, 0.3333, 0.4816], ["Ga", 0.3333, 0.6667, 0.4816], ["Ga", 0.3333, 0.1667, 0.4816], ["Ga", 0.5, 0.5, 0.4816], ["Ga", 0.6667, 0.8333, 0.4816], ["Ga", 0.5, 0.0, 0.4816], ["Ga", 0.6667, 0.3333, 0.4816], ["Ga", 0.8333, 0.6667, 0.4816], ["Ga", 0.8333, 0.1667, 0.4816], ["N", 0.1667, 0.6667, 0.4681], ["N", 0.3333, 1.0, 0.4681], ["N", 0.1667, 0.1667, 0.4681], ["N", 0.3333, 0.5, 0.4681], ["N", 0.5, 0.8333, 0.4681], ["N", 0.5, 0.3333, 0.4681], ["N", 0.6667, 0.6667, 0.4681], ["N", 0.8333, 1.0, 0.4681], ["N", 0.6667, 0.1667, 0.4681], ["N", 0.8333, 0.5, 0.4681], ["N", 0.0, 0.8333, 0.4681], ["N", 1.0, 0.3333, 0.4681], ["Ga", 0.1667, 0.6667, 0.4269], ["Ga", 0.3333, 1.0, 0.4269], ["Ga", 0.1667, 0.1667, 0.4269], ["Ga", 0.3333, 0.5, 0.4269], ["Ga", 0.5, 0.8333, 0.4269], ["Ga", 0.5, 0.3333, 0.4269], ["Ga", 0.6667, 0.6667, 0.4269], ["Ga", 0.8333, 1.0, 0.4269], ["Ga", 0.6667, 0.1667, 0.4269], ["Ga", 0.8333, 0.5, 0.4269], ["Ga", 0.0, 0.8333, 0.4269], ["Ga", 1.0, 0.3333, 0.4269], ["N", 0.0, 0.5, 0.4134], ["N", 0.1667, 0.8333, 0.4134], ["N", 0.0, 0.0, 0.4134], ["N", 0.1667, 0.3333, 0.4134], ["N", 0.3333, 0.6667, 0.4134], ["N", 0.3333, 0.1667, 0.4134], ["N", 0.5, 0.5, 0.4134], ["N", 0.6667, 0.8333, 0.4134], ["N", 0.5, 0.0, 0.4134], ["N", 0.6667, 0.3333, 0.4134], ["N", 0.8333, 0.6667, 0.4134], ["N", 0.8333, 0.1667, 0.4134], ["Ga", 0.0, 0.5, 0.3722], ["Ga", 0.1667, 0.8333, 0.3722], ["Ga", 0.0, 0.0, 0.3722], ["Ga", 0.1667, 0.3333, 0.3722], ["Ga", 0.3333, 0.6667, 0.3722], ["Ga", 0.3333, 0.1667, 0.3722], ["Ga", 0.5, 0.5, 0.3722], ["Ga", 0.6667, 0.8333, 0.3722], ["Ga", 0.5, 0.0, 0.3722], ["Ga", 0.6667, 0.3333, 0.3722], ["Ga", 0.8333, 0.6667, 0.3722], ["Ga", 0.8333, 0.1667, 0.3722], ["N", 0.1667, 0.6667, 0.3587], ["N", 0.3333, 1.0, 0.3587], ["N", 0.1667, 0.1667, 0.3587], ["N", 0.3333, 0.5, 0.3587], ["N", 0.5, 0.8333, 0.3587], ["N", 0.5, 0.3333, 0.3587], ["N", 0.6667, 0.6667, 0.3587], ["N", 0.8333, 1.0, 0.3587], ["N", 0.6667, 0.1667, 0.3587], ["N", 0.8333, 0.5, 0.3587], ["N", 0.0, 0.8333, 0.3587], ["N", 1.0, 0.3333, 0.3587], ["H", 0.3333, 1.0, 0.3372], ["H", 0.1667, 0.1667, 0.3372], ["H", 0.3333, 0.5, 0.3372], ["H", 0.5, 0.8333, 0.3372], ["H", 0.6667, 0.6667, 0.3372], ["H", 0.6667, 0.1667, 0.3372], ["H", 0.8333, 0.5, 0.3372], ["H", 0.0, 0.8333, 0.3372], ["H", 1.0, 0.3333, 0.3372], ["Ga", 0.0003, 0.5047, 0.0025], ["Ga", 0.1674, 0.8383, 0.0071], ["Ga", 0.0056, 0.0118, 0.9967], ["Ga", 0.1691, 0.3367, 0.0025], ["Ga", 0.3329, 0.6685, 0.0016], ["Ga", 0.334, 0.1711, 0.9985], ["Ga", 0.4997, 0.5045, 0.0011], ["Ga", 0.667, 0.8379, 0.9988], ["Ga", 0.5065, 0.0014, 0.0006], ["Ga", 0.6671, 0.3368, 0.0004], ["Ga", 0.8301, 0.6699, 0.0003], ["Ga", 0.8355, 0.1734, 0.9971], ["N", 0.1671, 0.6714, 0.0149], ["N", 0.3373, 0.0046, 0.0128], ["N", 0.1706, 0.1704, 0.0141], ["N", 0.3335, 0.5036, 0.015], ["N", 0.5006, 0.8338, 0.0142], ["N", 0.4997, 0.336, 0.0132], ["N", 0.6676, 0.6724, 0.0139], ["N", 0.8352, 0.0054, 0.0114], ["N", 0.6695, 0.1713, 0.0134], ["N", 0.833, 0.505, 0.014], ["N", 0.9992, 0.8387, 0.0122], ["N", 0.0013, 0.3375, 0.014], ["Ga", 0.167, 0.6659, 0.0561], ["Ga", 0.3362, 0.0029, 0.0551], ["Ga", 0.1671, 0.1665, 0.0546], ["Ga", 0.3335, 0.5001, 0.0555], ["Ga", 0.5009, 0.8333, 0.0549], ["Ga", 0.4999, 0.3336, 0.0544], ["Ga", 0.6664, 0.6678, 0.0547], ["Ga", 0.8337, 0.0011, 0.0533], ["Ga", 0.6683, 0.1677, 0.0544], ["Ga", 0.8326, 0.5004, 0.055], ["Ga", 0.9978, 0.8343, 0.0549], ["Ga", 0.9993, 0.3325, 0.0549], ["N", 0.0, 0.5, 0.0682], ["N", 0.1667, 0.8333, 0.0682], ["N", 0.0, 0.0, 0.0682], ["N", 0.1667, 0.3333, 0.0682], ["N", 0.3333, 0.6667, 0.0682], ["N", 0.3333, 0.1667, 0.0682], ["N", 0.5, 0.5, 0.0682], ["N", 0.6667, 0.8333, 0.0682], ["N", 0.5, 0.0, 0.0682], ["N", 0.6667, 0.3333, 0.0682], ["N", 0.8333, 0.6667, 0.0682], ["N", 0.8333, 0.1667, 0.0682], ["Ga", 0.0, 0.5, 0.1094], ["Ga", 0.1667, 0.8333, 0.1094], ["Ga", 0.0, 0.0, 0.1094], ["Ga", 0.1667, 0.3333, 0.1094], ["Ga", 0.3333, 0.6667, 0.1094], ["Ga", 0.3333, 0.1667, 0.1094], ["Ga", 0.5, 0.5, 0.1094], ["Ga", 0.6667, 0.8333, 0.1094], ["Ga", 0.5, 0.0, 0.1094], ["Ga", 0.6667, 0.3333, 0.1094], ["Ga", 0.8333, 0.6667, 0.1094], ["Ga", 0.8333, 0.1667, 0.1094], ["N", 0.1667, 0.6667, 0.1229], ["N", 0.3333, 1.0, 0.1229], ["N", 0.1667, 0.1667, 0.1229], ["N", 0.3333, 0.5, 0.1229], ["N", 0.5, 0.8333, 0.1229], ["N", 0.5, 0.3333, 0.1229], ["N", 0.6667, 0.6667, 0.1229], ["N", 0.8333, 1.0, 0.1229], ["N", 0.6667, 0.1667, 0.1229], ["N", 0.8333, 0.5, 0.1229], ["N", 0.0, 0.8333, 0.1229], ["N", 1.0, 0.3333, 0.1229], ["Ga", 0.1667, 0.6667, 0.1641], ["Ga", 0.3333, 1.0, 0.1641], ["Ga", 0.1667, 0.1667, 0.1641], ["Ga", 0.3333, 0.5, 0.1641], ["Ga", 0.5, 0.8333, 0.1641], ["Ga", 0.5, 0.3333, 0.1641], ["Ga", 0.6667, 0.6667, 0.1641], ["Ga", 0.8333, 1.0, 0.1641], ["Ga", 0.6667, 0.1667, 0.1641], ["Ga", 0.8333, 0.5, 0.1641], ["Ga", 0.0, 0.8333, 0.1641], ["Ga", 1.0, 0.3333, 0.1641], ["N", 0.0, 0.5, 0.1776], ["N", 0.1667, 0.8333, 0.1776], ["N", 0.0, 0.0, 0.1776], ["N", 0.1667, 0.3333, 0.1776], ["N", 0.3333, 0.6667, 0.1776], ["N", 0.3333, 0.1667, 0.1776], ["N", 0.5, 0.5, 0.1776], ["N", 0.6667, 0.8333, 0.1776], ["N", 0.5, 0.0, 0.1776], ["N", 0.6667, 0.3333, 0.1776], ["N", 0.8333, 0.6667, 0.1776], ["N", 0.8333, 0.1667, 0.1776], ["Ga", 0.0, 0.5, 0.2188], ["Ga", 0.1667, 0.8333, 0.2188], ["Ga", 0.0, 0.0, 0.2188], ["Ga", 0.1667, 0.3333, 0.2188], ["Ga", 0.3333, 0.6667, 0.2188], ["Ga", 0.3333, 0.1667, 0.2188], ["Ga", 0.5, 0.5, 0.2188], ["Ga", 0.6667, 0.8333, 0.2188], ["Ga", 0.5, 0.0, 0.2188], ["Ga", 0.6667, 0.3333, 0.2188], ["Ga", 0.8333, 0.6667, 0.2188], ["Ga", 0.8333, 0.1667, 0.2188], ["N", 0.1667, 0.6667, 0.2323], ["N", 0.3333, 1.0, 0.2323], ["N", 0.1667, 0.1667, 0.2323], ["N", 0.3333, 0.5, 0.2323], ["N", 0.5, 0.8333, 0.2323], ["N", 0.5, 0.3333, 0.2323], ["N", 0.6667, 0.6667, 0.2323], ["N", 0.8333, 1.0, 0.2323], ["N", 0.6667, 0.1667, 0.2323], ["N", 0.8333, 0.5, 0.2323], ["N", 0.0, 0.8333, 0.2323], ["N", 1.0, 0.3333, 0.2323], ["H", 0.3333, 1.0, 0.2538], ["H", 0.1667, 0.1667, 0.2538], ["H", 0.3333, 0.5, 0.2538], ["H", 0.5, 0.8333, 0.2538], ["H", 0.6667, 0.6667, 0.2538], ["H", 0.6667, 0.1667, 0.2538], ["H", 0.8333, 0.5, 0.2538], ["H", 0.0, 0.8333, 0.2538], ["H", 1.0, 0.3333, 0.2538], ["Ga", 0.9213, 0.7598, 0.7604], ["Ga", 0.3057, 0.045, 0.8385], ["Ga", 0.8307, 0.505, 0.9475], ["O", 0.6334, 0.5133, 0.8419], ["O", 0.7277, 0.2983, 0.8466], ["O", 0.7015, 0.765, 0.6771], ["O", 0.2974, 0.9838, 0.6748], ["O", 0.8904, 0.6758, 0.8291], ["O", 0.6744, 0.2058, 0.7865], ["O", 0.8917, 0.5021, 0.9128], ["O", 0.1227, 0.1238, 0.9043], ["O", 0.9945, 0.8109, 0.6695], ["O", 0.2684, 0.1045, 0.7229], ["Ga", 0.4006, 0.9424, 0.8837], ["Ga", 0.4131, 0.5, 0.705], ["Ga", 0.721, 0.6272, 0.8108], ["Ga", 0.2276, 0.0446, 0.7616], ["O", 0.1291, 0.446, 0.9178], ["O", 0.6843, 0.3569, 0.7336], ["O", 0.1171, 0.8612, 0.7588], ["Ga", 0.702, 0.1327, 0.8623], ["O", 0.3495, 0.3232, 0.6878], ["Ga", 0.0125, 0.8637, 0.8245], ["La", 0.1535, 0.6691, 0.9134], ["Ga", 0.0927, 0.9639, 0.8876], ["O", 0.0485, 0.5449, 0.8526], ["O", 0.3933, 0.4899, 0.8697], ["O", 0.9493, 0.382, 0.7212], ["Ga", 0.897, 0.1924, 0.7143], ["O", 0.5931, 0.5574, 0.7198], ["O", 0.8706, 0.1742, 0.6283], ["O", 0.6468, 0.8205, 0.9596], ["O", 0.2155, 0.1912, 0.7787], ["O", 0.9272, 0.642, 0.7291], ["Ga", 0.7017, 0.7549, 0.7151], ["Ga", 0.8335, 0.8054, 0.6484], ["Ga", 0.1124, 0.4086, 0.7403], ["O", 0.1912, 0.3378, 0.6298], ["O", 0.9342, 0.9108, 0.861], ["O", 0.6946, 0.3218, 0.6271], ["O", 0.9253, 0.872, 0.7919], ["Ga", 0.0113, 0.2144, 0.655], ["O", 0.8047, 0.6514, 0.961], ["O", 0.0411, 0.0414, 0.9599], ["O", 0.3946, 0.5833, 0.6735], ["O", 0.4794, 0.9826, 0.6279], ["Ga", 0.2006, 0.7047, 0.8394], ["O", 0.4152, 0.2426, 0.8302], ["O", 0.5141, 0.4522, 0.6341], ["O", 0.7697, 0.1098, 0.742], ["O", 0.1686, 0.8402, 0.6285], ["Ga", 0.487, 0.4535, 0.8971], ["Ga", 0.4806, 0.8779, 0.716], ["O", 0.3123, 0.773, 0.7329], ["O", 0.9989, 0.5168, 0.9633], ["O", 0.1011, 0.3771, 0.6762], ["O", 0.668, 0.8114, 0.6289], ["O", 0.8486, 0.8481, 0.7381], ["O", 0.6581, 0.6056, 0.9088], ["O", 0.0661, 0.2203, 0.7294], ["O", 0.1454, 0.061, 0.8306], ["O", 0.5199, 0.0689, 0.72], ["Ga", 0.1943, 0.5379, 0.6557], ["O", 0.9145, 0.1025, 0.8111], ["O", 0.0339, 0.5274, 0.6304], ["O", 0.524, 0.9047, 0.7823], ["O", 0.3299, 0.365, 0.9209], ["O", 0.4928, 0.8758, 0.676], ["La", 0.5197, 0.1638, 0.9317], ["Ga", 0.5791, 0.3298, 0.8506], ["Ga", 0.1079, 0.1795, 0.8096], ["La", 0.1438, 0.8069, 0.7116], ["O", 0.5831, 0.0749, 0.8922], ["O", 0.039, 0.7871, 0.898], ["Ga", 0.5173, 0.0458, 0.7996], ["La", 0.6691, 0.1311, 0.6558], ["La", 0.4989, 0.7057, 0.8491], ["O", 0.2869, 0.0241, 0.8778], ["O", 0.3953, 0.1008, 0.7802], ["O", 0.5503, 0.3299, 0.8892], ["Ga", 0.656, 0.1849, 0.7481], ["O", 0.8546, 0.2136, 0.9594], ["O", 0.3001, 0.4915, 0.7333], ["O", 0.338, 0.1685, 0.9594], ["O", 0.1009, 0.1135, 0.6713], ["O", 0.8241, 0.6427, 0.6301], ["O", 0.1039, 0.4625, 0.7757], ["Ga", 0.9913, 0.6486, 0.6514], ["O", 0.4909, 0.5282, 0.963], ["O", 0.5309, 0.9946, 0.9628], ["Ga", 0.5329, 0.745, 0.6574], ["La", 0.1585, 0.3291, 0.8778], ["O", 0.6206, 0.7185, 0.8056], ["Ga", 0.3331, 0.3178, 0.6475], ["Ga", 0.1418, 0.9839, 0.6498], ["O", 0.2962, 0.1492, 0.6304], ["Ga", 0.4217, 0.1368, 0.6974], ["O", 0.3183, 0.7621, 0.8713], ["Ga", 0.4042, 0.2688, 0.7927], ["Ga", 0.6491, 0.6672, 0.9441], ["Ga", 0.1789, 0.1934, 0.7051], ["Ga", 0.8496, 0.4718, 0.7127], ["O", 0.7739, 0.592, 0.7755], ["O", 0.8487, 0.1179, 0.6804], ["O", 0.3427, 0.6868, 0.6314], ["O", 0.1458, 0.3368, 0.8284], ["O", 0.5642, 0.2665, 0.6763], ["Ga", 0.4726, 0.8232, 0.9434], ["O", 0.4687, 0.0291, 0.837], ["O", 0.4475, 0.6776, 0.9189], ["La", 0.8369, 0.6013, 0.8762], ["O", 0.3604, 0.8903, 0.9222], ["La", 0.7528, 0.9351, 0.7764], ["La", 0.9581, 0.3727, 0.817], ["Ga", 0.6346, 0.4778, 0.7508], ["Ga", 0.3336, 0.5158, 0.9416], ["Ga", 0.8677, 0.0267, 0.8487], ["O", 0.1741, 0.3496, 0.9631], ["O", 0.3179, 0.6683, 0.8184], ["O", 0.1797, 0.8526, 0.8273], ["Ga", 0.0143, 0.3597, 0.9479], ["O", 0.6747, 0.3505, 0.9614], ["O", 0.6776, 0.958, 0.8487], ["Ga", 0.3264, 0.8499, 0.65], ["O", 0.3148, 0.6658, 0.963], ["O", 0.4926, 0.4295, 0.775], ["O", 0.8992, 0.1934, 0.8657], ["O", 0.5791, 0.8019, 0.7319], ["O", 0.8311, 0.5035, 0.6748], ["La", 0.3698, 0.6656, 0.772], ["Ga", 0.6632, 0.4278, 0.6523], ["O", 0.9776, 0.9596, 0.6284], ["O", 0.1723, 0.6865, 0.6718], ["Ga", 0.1922, 0.1833, 0.9415]]}, "structure_after_r2scan": {"lattice_angstrom": [[9.567, 5.524, 0.0], [-9.567, 5.524, 0.0], [0.0, 0.0, 47.477]], "sites_fractional": [["Ga", 0.0028, 0.5003, 0.5921], ["Ga", 0.1665, 0.832, 0.5895], ["Ga", 0.9943, 0.9927, 0.5899], ["Ga", 0.1692, 0.3315, 0.5907], ["Ga", 0.3344, 0.6676, 0.5918], ["Ga", 0.3284, 0.1604, 0.5916], ["Ga", 0.5049, 0.4938, 0.5933], ["Ga", 0.6643, 0.8297, 0.5903], ["Ga", 0.4964, 0.9961, 0.5896], ["Ga", 0.6693, 0.3285, 0.5895], ["Ga", 0.8326, 0.6607, 0.5904], ["Ga", 0.8409, 0.167, 0.5904], ["N", 0.1692, 0.6661, 0.5772], ["N", 0.3319, 0.9996, 0.5765], ["N", 0.1626, 0.1618, 0.5773], ["N", 0.3399, 0.5006, 0.5793], ["N", 0.4993, 0.8303, 0.577], ["N", 0.4982, 0.3271, 0.5781], ["N", 0.6653, 0.6607, 0.578], ["N", 0.8307, 0.9957, 0.5768], ["N", 0.669, 0.161, 0.5774], ["N", 0.836, 0.4973, 0.5771], ["N", 0.9977, 0.8275, 0.5767], ["N", 0.0056, 0.3364, 0.5774], ["Ga", 0.167, 0.6664, 0.5364], ["Ga", 0.3331, 0.0005, 0.5359], ["Ga", 0.1661, 0.166, 0.5364], ["Ga", 0.335, 0.5007, 0.5372], ["Ga", 0.4997, 0.8327, 0.5362], ["Ga", 0.4993, 0.3326, 0.5367], ["Ga", 0.6661, 0.6653, 0.5366], ["Ga", 0.8329, 0.9996, 0.5361], ["Ga", 0.6671, 0.1657, 0.5363], ["Ga", 0.8345, 0.5002, 0.5363], ["Ga", 0.9996, 0.8324, 0.536], ["Ga", 0.001, 0.3345, 0.5365], ["N", 0.0, 0.5, 0.5228], ["N", 0.1667, 0.8333, 0.5228], ["N", 0.0, 0.0, 0.5228], ["N", 0.1667, 0.3333, 0.5228], ["N", 0.3333, 0.6667, 0.5228], ["N", 0.3333, 0.1667, 0.5228], ["N", 0.5, 0.5, 0.5228], ["N", 0.6667, 0.8333, 0.5228], ["N", 0.5, 0.0, 0.5228], ["N", 0.6667, 0.3333, 0.5228], ["N", 0.8333, 0.6667, 0.5228], ["N", 0.8333, 0.1667, 0.5228], ["Ga", 0.0, 0.5, 0.4816], ["Ga", 0.1667, 0.8333, 0.4816], ["Ga", 0.0, 0.0, 0.4816], ["Ga", 0.1667, 0.3333, 0.4816], ["Ga", 0.3333, 0.6667, 0.4816], ["Ga", 0.3333, 0.1667, 0.4816], ["Ga", 0.5, 0.5, 0.4816], ["Ga", 0.6667, 0.8333, 0.4816], ["Ga", 0.5, 0.0, 0.4816], ["Ga", 0.6667, 0.3333, 0.4816], ["Ga", 0.8333, 0.6667, 0.4816], ["Ga", 0.8333, 0.1667, 0.4816], ["N", 0.1667, 0.6667, 0.4681], ["N", 0.3333, 1.0, 0.4681], ["N", 0.1667, 0.1667, 0.4681], ["N", 0.3333, 0.5, 0.4681], ["N", 0.5, 0.8333, 0.4681], ["N", 0.5, 0.3333, 0.4681], ["N", 0.6667, 0.6667, 0.4681], ["N", 0.8333, 1.0, 0.4681], ["N", 0.6667, 0.1667, 0.4681], ["N", 0.8333, 0.5, 0.4681], ["N", 0.0, 0.8333, 0.4681], ["N", 1.0, 0.3333, 0.4681], ["Ga", 0.1667, 0.6667, 0.4269], ["Ga", 0.3333, 1.0, 0.4269], ["Ga", 0.1667, 0.1667, 0.4269], ["Ga", 0.3333, 0.5, 0.4269], ["Ga", 0.5, 0.8333, 0.4269], ["Ga", 0.5, 0.3333, 0.4269], ["Ga", 0.6667, 0.6667, 0.4269], ["Ga", 0.8333, 1.0, 0.4269], ["Ga", 0.6667, 0.1667, 0.4269], ["Ga", 0.8333, 0.5, 0.4269], ["Ga", 0.0, 0.8333, 0.4269], ["Ga", 1.0, 0.3333, 0.4269], ["N", 0.0, 0.5, 0.4134], ["N", 0.1667, 0.8333, 0.4134], ["N", 0.0, 0.0, 0.4134], ["N", 0.1667, 0.3333, 0.4134], ["N", 0.3333, 0.6667, 0.4134], ["N", 0.3333, 0.1667, 0.4134], ["N", 0.5, 0.5, 0.4134], ["N", 0.6667, 0.8333, 0.4134], ["N", 0.5, 0.0, 0.4134], ["N", 0.6667, 0.3333, 0.4134], ["N", 0.8333, 0.6667, 0.4134], ["N", 0.8333, 0.1667, 0.4134], ["Ga", 0.0, 0.5, 0.3722], ["Ga", 0.1667, 0.8333, 0.3722], ["Ga", 0.0, 0.0, 0.3722], ["Ga", 0.1667, 0.3333, 0.3722], ["Ga", 0.3333, 0.6667, 0.3722], ["Ga", 0.3333, 0.1667, 0.3722], ["Ga", 0.5, 0.5, 0.3722], ["Ga", 0.6667, 0.8333, 0.3722], ["Ga", 0.5, 0.0, 0.3722], ["Ga", 0.6667, 0.3333, 0.3722], ["Ga", 0.8333, 0.6667, 0.3722], ["Ga", 0.8333, 0.1667, 0.3722], ["N", 0.1667, 0.6667, 0.3587], ["N", 0.3333, 1.0, 0.3587], ["N", 0.1667, 0.1667, 0.3587], ["N", 0.3333, 0.5, 0.3587], ["N", 0.5, 0.8333, 0.3587], ["N", 0.5, 0.3333, 0.3587], ["N", 0.6667, 0.6667, 0.3587], ["N", 0.8333, 1.0, 0.3587], ["N", 0.6667, 0.1667, 0.3587], ["N", 0.8333, 0.5, 0.3587], ["N", 0.0, 0.8333, 0.3587], ["N", 1.0, 0.3333, 0.3587], ["H", 0.3333, 1.0, 0.3372], ["H", 0.1667, 0.1667, 0.3372], ["H", 0.3333, 0.5, 0.3372], ["H", 0.5, 0.8333, 0.3372], ["H", 0.6667, 0.6667, 0.3372], ["H", 0.6667, 0.1667, 0.3372], ["H", 0.8333, 0.5, 0.3372], ["H", 0.0, 0.8333, 0.3372], ["H", 1.0, 0.3333, 0.3372], ["Ga", 0.9976, 0.5042, 0.002], ["Ga", 0.1658, 0.8378, 0.007], ["Ga", 0.0031, 0.0097, 0.9968], ["Ga", 0.1666, 0.3357, 0.0023], ["Ga", 0.331, 0.6673, 0.0009], ["Ga", 0.3314, 0.1701, 0.9984], ["Ga", 0.4974, 0.5034, 0.0006], ["Ga", 0.6654, 0.8363, 0.9986], ["Ga", 0.5047, 0.0, 0.0002], ["Ga", 0.6647, 0.3349, 0.0003], ["Ga", 0.8265, 0.668, 0.9994], ["Ga", 0.8339, 0.1722, 0.997], ["N", 0.1653, 0.6703, 0.0146], ["N", 0.3358, 0.0041, 0.0129], ["N", 0.1685, 0.1697, 0.0141], ["N", 0.3315, 0.5028, 0.0148], ["N", 0.4988, 0.8324, 0.0141], ["N", 0.4978, 0.3352, 0.0131], ["N", 0.6651, 0.6707, 0.0138], ["N", 0.8333, 0.0042, 0.0116], ["N", 0.668, 0.17, 0.0133], ["N", 0.8305, 0.5039, 0.0138], ["N", 0.9964, 0.8363, 0.0122], ["N", 0.9993, 0.3375, 0.0139], ["Ga", 0.1669, 0.6657, 0.0558], ["Ga", 0.3361, 0.0029, 0.055], ["Ga", 0.167, 0.1667, 0.0546], ["Ga", 0.3333, 0.5001, 0.0552], ["Ga", 0.5006, 0.8332, 0.0547], ["Ga", 0.4996, 0.3336, 0.0542], ["Ga", 0.6662, 0.6676, 0.0545], ["Ga", 0.8332, 0.001, 0.0532], ["Ga", 0.6681, 0.1675, 0.0542], ["Ga", 0.8323, 0.5004, 0.0547], ["Ga", 0.997, 0.8339, 0.0546], ["Ga", 0.9991, 0.3326, 0.0547], ["N", 0.0, 0.5, 0.0682], ["N", 0.1667, 0.8333, 0.0682], ["N", 0.0, 0.0, 0.0682], ["N", 0.1667, 0.3333, 0.0682], ["N", 0.3333, 0.6667, 0.0682], ["N", 0.3333, 0.1667, 0.0682], ["N", 0.5, 0.5, 0.0682], ["N", 0.6667, 0.8333, 0.0682], ["N", 0.5, 0.0, 0.0682], ["N", 0.6667, 0.3333, 0.0682], ["N", 0.8333, 0.6667, 0.0682], ["N", 0.8333, 0.1667, 0.0682], ["Ga", 0.0, 0.5, 0.1094], ["Ga", 0.1667, 0.8333, 0.1094], ["Ga", 0.0, 0.0, 0.1094], ["Ga", 0.1667, 0.3333, 0.1094], ["Ga", 0.3333, 0.6667, 0.1094], ["Ga", 0.3333, 0.1667, 0.1094], ["Ga", 0.5, 0.5, 0.1094], ["Ga", 0.6667, 0.8333, 0.1094], ["Ga", 0.5, 0.0, 0.1094], ["Ga", 0.6667, 0.3333, 0.1094], ["Ga", 0.8333, 0.6667, 0.1094], ["Ga", 0.8333, 0.1667, 0.1094], ["N", 0.1667, 0.6667, 0.1229], ["N", 0.3333, 1.0, 0.1229], ["N", 0.1667, 0.1667, 0.1229], ["N", 0.3333, 0.5, 0.1229], ["N", 0.5, 0.8333, 0.1229], ["N", 0.5, 0.3333, 0.1229], ["N", 0.6667, 0.6667, 0.1229], ["N", 0.8333, 1.0, 0.1229], ["N", 0.6667, 0.1667, 0.1229], ["N", 0.8333, 0.5, 0.1229], ["N", 0.0, 0.8333, 0.1229], ["N", 1.0, 0.3333, 0.1229], ["Ga", 0.1667, 0.6667, 0.1641], ["Ga", 0.3333, 1.0, 0.1641], ["Ga", 0.1667, 0.1667, 0.1641], ["Ga", 0.3333, 0.5, 0.1641], ["Ga", 0.5, 0.8333, 0.1641], ["Ga", 0.5, 0.3333, 0.1641], ["Ga", 0.6667, 0.6667, 0.1641], ["Ga", 0.8333, 1.0, 0.1641], ["Ga", 0.6667, 0.1667, 0.1641], ["Ga", 0.8333, 0.5, 0.1641], ["Ga", 0.0, 0.8333, 0.1641], ["Ga", 1.0, 0.3333, 0.1641], ["N", 0.0, 0.5, 0.1776], ["N", 0.1667, 0.8333, 0.1776], ["N", 0.0, 0.0, 0.1776], ["N", 0.1667, 0.3333, 0.1776], ["N", 0.3333, 0.6667, 0.1776], ["N", 0.3333, 0.1667, 0.1776], ["N", 0.5, 0.5, 0.1776], ["N", 0.6667, 0.8333, 0.1776], ["N", 0.5, 0.0, 0.1776], ["N", 0.6667, 0.3333, 0.1776], ["N", 0.8333, 0.6667, 0.1776], ["N", 0.8333, 0.1667, 0.1776], ["Ga", 0.0, 0.5, 0.2188], ["Ga", 0.1667, 0.8333, 0.2188], ["Ga", 0.0, 0.0, 0.2188], ["Ga", 0.1667, 0.3333, 0.2188], ["Ga", 0.3333, 0.6667, 0.2188], ["Ga", 0.3333, 0.1667, 0.2188], ["Ga", 0.5, 0.5, 0.2188], ["Ga", 0.6667, 0.8333, 0.2188], ["Ga", 0.5, 0.0, 0.2188], ["Ga", 0.6667, 0.3333, 0.2188], ["Ga", 0.8333, 0.6667, 0.2188], ["Ga", 0.8333, 0.1667, 0.2188], ["N", 0.1667, 0.6667, 0.2323], ["N", 0.3333, 1.0, 0.2323], ["N", 0.1667, 0.1667, 0.2323], ["N", 0.3333, 0.5, 0.2323], ["N", 0.5, 0.8333, 0.2323], ["N", 0.5, 0.3333, 0.2323], ["N", 0.6667, 0.6667, 0.2323], ["N", 0.8333, 1.0, 0.2323], ["N", 0.6667, 0.1667, 0.2323], ["N", 0.8333, 0.5, 0.2323], ["N", 0.0, 0.8333, 0.2323], ["N", 1.0, 0.3333, 0.2323], ["H", 0.3333, 1.0, 0.2538], ["H", 0.1667, 0.1667, 0.2538], ["H", 0.3333, 0.5, 0.2538], ["H", 0.5, 0.8333, 0.2538], ["H", 0.6667, 0.6667, 0.2538], ["H", 0.6667, 0.1667, 0.2538], ["H", 0.8333, 0.5, 0.2538], ["H", 0.0, 0.8333, 0.2538], ["H", 1.0, 0.3333, 0.2538], ["Ga", 0.9125, 0.7648, 0.7604], ["Ga", 0.2821, 0.0346, 0.839], ["Ga", 0.8174, 0.5004, 0.9466], ["O", 0.6153, 0.4949, 0.8417], ["O", 0.7118, 0.2872, 0.847], ["O", 0.6939, 0.7631, 0.6773], ["O", 0.2922, 0.9868, 0.6748], ["O", 0.8627, 0.6743, 0.8281], ["O", 0.6639, 0.2027, 0.7876], ["O", 0.8798, 0.4874, 0.9127], ["O", 0.1081, 0.1158, 0.9047], ["O", 0.9889, 0.8119, 0.6692], ["O", 0.2617, 0.1071, 0.723], ["Ga", 0.3827, 0.9333, 0.8832], ["Ga", 0.4027, 0.5009, 0.7051], ["Ga", 0.689, 0.6077, 0.81], ["Ga", 0.2176, 0.047, 0.7615], ["O", 0.1301, 0.4498, 0.9179], ["O", 0.6749, 0.3564, 0.7346], ["O", 0.108, 0.8638, 0.7584], ["Ga", 0.6914, 0.1257, 0.8634], ["O", 0.3415, 0.3254, 0.6877], ["Ga", 0.9903, 0.8597, 0.8245], ["La", 0.1363, 0.6678, 0.9156], ["Ga", 0.0709, 0.9526, 0.8882], ["O", 0.0188, 0.5391, 0.8501], ["O", 0.3809, 0.4866, 0.87], ["O", 0.9368, 0.3783, 0.7208], ["Ga", 0.8845, 0.1873, 0.715], ["O", 0.5806, 0.5556, 0.7204], ["O", 0.8657, 0.1763, 0.6285], ["O", 0.6433, 0.8196, 0.9598], ["O", 0.206, 0.193, 0.779], ["O", 0.9189, 0.643, 0.7291], ["Ga", 0.6909, 0.7535, 0.7154], ["Ga", 0.8283, 0.8064, 0.6488], ["Ga", 0.1011, 0.406, 0.7399], ["O", 0.1864, 0.3389, 0.6298], ["O", 0.9173, 0.9052, 0.8615], ["O", 0.6882, 0.3234, 0.6273], ["O", 0.9216, 0.8838, 0.7909], ["Ga", 0.0054, 0.2165, 0.6553], ["O", 0.7938, 0.6458, 0.9605], ["O", 0.0375, 0.035, 0.9601], ["O", 0.3875, 0.5862, 0.6737], ["O", 0.4765, 0.9851, 0.6278], ["Ga", 0.178, 0.6977, 0.8392], ["O", 0.394, 0.231, 0.8311], ["O", 0.5093, 0.4534, 0.6341], ["O", 0.7597, 0.1089, 0.7431], ["O", 0.1674, 0.8452, 0.6284], ["Ga", 0.4772, 0.4458, 0.8962], ["Ga", 0.4728, 0.8795, 0.7159], ["O", 0.302, 0.7743, 0.7319], ["O", 0.9912, 0.5151, 0.9629], ["O", 0.0955, 0.3801, 0.6762], ["O", 0.6635, 0.8126, 0.629], ["O", 0.8385, 0.851, 0.7378], ["O", 0.651, 0.5883, 0.9088], ["O", 0.0565, 0.2189, 0.7291], ["O", 0.1261, 0.0574, 0.8312], ["O", 0.5134, 0.0703, 0.7201], ["Ga", 0.1904, 0.5419, 0.6562], ["O", 0.8974, 0.1008, 0.8113], ["O", 0.0281, 0.5286, 0.6305], ["O", 0.508, 0.9036, 0.7822], ["O", 0.32, 0.3577, 0.9204], ["O", 0.487, 0.8778, 0.6759], ["La", 0.5093, 0.1599, 0.9312], ["Ga", 0.5593, 0.3123, 0.8507], ["Ga", 0.091, 0.1738, 0.8093], ["La", 0.1342, 0.809, 0.7114], ["O", 0.5658, 0.0639, 0.8921], ["O", 0.0164, 0.7748, 0.8981], ["Ga", 0.5026, 0.0439, 0.8003], ["La", 0.6637, 0.1338, 0.6562], ["La", 0.4799, 0.7015, 0.8486], ["O", 0.2652, 0.0111, 0.8783], ["O", 0.3867, 0.1028, 0.7796], ["O", 0.5298, 0.3132, 0.8891], ["Ga", 0.6455, 0.1837, 0.7492], ["O", 0.8551, 0.2097, 0.9592], ["O", 0.2899, 0.4895, 0.7337], ["O", 0.3313, 0.165, 0.9595], ["O", 0.0949, 0.1147, 0.6711], ["O", 0.8201, 0.6443, 0.6301], ["O", 0.0885, 0.4608, 0.7749], ["Ga", 0.9833, 0.647, 0.6518], ["O", 0.4827, 0.5212, 0.9627], ["O", 0.5239, 0.9922, 0.9624], ["Ga", 0.528, 0.747, 0.6575], ["La", 0.1466, 0.3189, 0.8777], ["O", 0.5996, 0.7109, 0.8056], ["Ga", 0.3279, 0.3195, 0.6476], ["Ga", 0.1371, 0.9855, 0.6498], ["O", 0.2925, 0.1516, 0.6304], ["Ga", 0.4153, 0.1386, 0.6979], ["O", 0.2931, 0.75, 0.8717], ["Ga", 0.3913, 0.2658, 0.7938], ["Ga", 0.6323, 0.6639, 0.9419], ["Ga", 0.1714, 0.1943, 0.7049], ["Ga", 0.8396, 0.4717, 0.7133], ["O", 0.7631, 0.5992, 0.7747], ["O", 0.842, 0.1181, 0.6805], ["O", 0.3382, 0.6891, 0.6313], ["O", 0.1294, 0.3316, 0.8285], ["O", 0.5584, 0.2686, 0.6767], ["Ga", 0.4682, 0.8215, 0.943], ["O", 0.4454, 0.0184, 0.8373], ["O", 0.4612, 0.6761, 0.9201], ["La", 0.8255, 0.582, 0.8739], ["O", 0.3505, 0.8812, 0.9222], ["La", 0.7362, 0.9293, 0.777], ["La", 0.9398, 0.3635, 0.8157], ["Ga", 0.624, 0.4775, 0.7511], ["Ga", 0.3254, 0.5099, 0.941], ["Ga", 0.8535, 0.0213, 0.8488], ["O", 0.1679, 0.3462, 0.963], ["O", 0.2976, 0.6643, 0.8184], ["O", 0.1554, 0.8448, 0.8275], ["Ga", 0.01, 0.3597, 0.9474], ["O", 0.6681, 0.3425, 0.9613], ["O", 0.6631, 0.9524, 0.8485], ["Ga", 0.3223, 0.8536, 0.6502], ["O", 0.3104, 0.6629, 0.9623], ["O", 0.497, 0.4322, 0.779], ["O", 0.8864, 0.1857, 0.867], ["O", 0.5677, 0.8004, 0.7319], ["O", 0.8234, 0.5045, 0.6751], ["La", 0.3504, 0.666, 0.7718], ["Ga", 0.6562, 0.4282, 0.6526], ["O", 0.973, 0.9593, 0.6282], ["O", 0.1659, 0.6889, 0.6717], ["Ga", 0.1847, 0.1787, 0.9413]]}, "definitions": "The barrier for holes is the channel's valence edge less the insulator's, and that for electrons is the insulator's conduction edge less the channel's. By our own rule, the glass's valence edge passes over one filled level for every 20 anions, which in oxides usually puts it 0.2 to 0.7 eV under the highest, and with nitrogen can put it further. Its conduction edge passes over up to as many empty levels that are spread over fewer than ten atoms.", "run_times": ["r²SCAN and HSE06 on the channel's crystal (4 atoms): 11 s on 16 vCPUs (Intel Xeon).", "melt, quench and vibrations of the glass with PET-MAD, 6 runs (115 atoms): 2,805 to 3,115 s each on 4 vCPUs (AMD EPYC).", "r²SCAN relaxation of the glass in the DFT code, 6 runs (115 atoms): 160 to 260 s each on 16 vCPUs (AMD EPYC, Intel Xeon).", "levels of the glass in the DFT code, once with HSE06 and twice with dielectric-dependent PBE0, 6 runs (115 atoms): 448 to 508 s each on 16 vCPUs (AMD EPYC).", "melt and quench of the insulator on the channel with PET-MAD, 10 runs (302 atoms): 1,049 to 3,264 s each on 16 vCPUs (AMD EPYC, Intel Xeon).", "r²SCAN relaxation of the stack in the DFT code, 10 runs (392 atoms): 477 to 1,492 s each on 16 vCPUs (AMD EPYC, Intel Xeon)."]}